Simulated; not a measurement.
{"formula": "Li7O2Cl3", "space_group": "I4/mmm", "property": "spin–orbit splittings at the band edges", "method": {"name": "r²SCAN with spin–orbit coupling", "program": "dft", "known_error": "In our tests on 11 semiconductors with no atom heavier than tellurium, r²SCAN's split-off energies were typically 5% under the measured ones (in Carrier and Wei, arXiv:cond-mat/0403409), while its gaps are usually too narrow, and its spin splittings have had only one test against measurement (Sakano et al., arXiv:1205.3005)."}, "notes": ["The bands, and so the gap, were made self-consistent with spin–orbit coupling, with no atom moved.", "The crystal has an inversion, which with time reversal keeps every level twofold, so no band's spins are split.", "Coordinates of k are in the reciprocal axes of the conventional cell.", "The remaining notes are on the crystal's structure and ground state.", "The gap in r²SCAN is typically 20 to 30% too narrow, by our tests."], "values": {"r²SCAN_gap_without_the_coupling_eV": 5.79, "r²SCAN_gap_with_the_coupling_eV": 5.79, "valence_top_at": "zone-boundary point k = (0.5, 0.5, 0)", "conduction_bottom_at": "Γ", "valence_spin_splitting_meV": 0, "valence_spin_splitting_coefficient_α_eV_Å": 0, "conduction_spin_splitting_meV": 0, "conduction_spin_splitting_coefficient_α_eV_Å": 0}, "structure": {"cell": {"a": 3.826, "c": 20.431}, "sites": [["Li", "2a", 0, 0, 0], ["Li", "4e", 0, 0, 0.187], ["Li", "8g", 0, 0.5, 0.0948], ["O", "4e", 0, 0, 0.0944], ["Cl", "2b", 0, 0, 0.5], ["Cl", "4e", 0, 0, 0.3102]], "relaxed_in": "r²SCAN", "starting_structure": "a calculated one, made by putting other elements into a structure from the Materials Project or the Crystallography Open Database and relaxing it with the learned potential PET-OMat"}, "ground_state": {"method": "r²SCAN", "program": "dft", "energy_above_hull_meV_per_atom": 19, "magnetic_order": "none"}, "notes_on_the_results": {"notes": ["Without the coupling, neither edge is a threefold level that lies clear of the other bands, so no split-off energy is given."]}, "run_times": {"this_property": ["r²SCAN+SOC single point with band energies (12 atoms, 72 k-points, with a search for the band edges over many further k-points): 8 s on 16 vCPUs (Intel Xeon)."]}}